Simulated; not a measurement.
{"formula": "Ti2VMo", "space_group": "Fm-3m", "property": "magnetic ground state among collinear orders", "method": {"name": "r²SCAN", "program": "dft", "known_error": "On metals of V to Ni other than oxides and halides in our tests, it told rightly whether a magnet has a net moment or is an antiferromagnet in 82 of 96, made strong magnets' net moments 14% too large on average, and gave moments to 13 of 22 that have no magnetic order. Its competing phases and elements may have used any of our builds. Put on one zero, their energies agreed within 0.13 meV per atom in nine of ten, but about one magnetic run in fifty ended in another state."}, "notes": ["The moments are spins alone, and a site's is that within a sphere whose radius is about 0.4 of its atom's shortest bond.", "Moments that are too large can reverse the polarisation's sign, as they do in iron.", "In our tests r²SCAN made most magnetic metals' net moments too large, a few by over half. A weak moment can be several times too large, and even a large one may not be real."], "caution": "Some of these results are doubtful; see the notes after them.", "structure": {"cell": {"a": 6.334}, "sites": [["Ti", "8c", 0.25, 0.25, 0.25], ["V", "4a", 0, 0, 0], ["Mo", "4b", 0.5, 0.5, 0.5]], "relaxed_in": "r²SCAN", "starting_structure": "a calculated one from the Alexandria database"}, "values": {"magnetic_order": "ferromagnetic", "kind_of_order_is_decided_in_this_method": true, "net_moment_μB_per_formula_unit": 3.3, "magnetisation_T": 0.61, "site_moments_μB": {"Ti": 0.4, "V": 2.04, "Mo": -0.22}, "spin_polarisation_at_fermi_level_percent": -16, "list_of_orders": [{"order": "parallel spins", "energy_meV_per_magnetic_atom": 0}, {"order": "spins opposed in 1/4 of the V–V pairs at 4.48 Å and half at 6.33 Å", "energy_meV_per_magnetic_atom": 50}, {"order": "spins opposed in half of the V–V pairs at 4.48 Å and all at 6.33 Å", "energy_meV_per_magnetic_atom": 77}, {"order": "spins opposed in 2/3 of the V–V pairs at 4.48 Å and 1/3 at 6.33 Å", "energy_meV_per_magnetic_atom": 111}]}, "ground_state": {"method": "r²SCAN", "program": "dft", "energy_above_hull_meV_per_atom": 25}, "notes_on_the_results": {"notes": ["By their coarse meshes of k-points, the list's energies can be several meV off.", "The polarisation is averaged over about 0.1 eV, and is negative since it favours the minority spin.", "This is the lowest state found from seven collinear starts. The list's distances and energies, per V, are from rougher runs with fewer k-points, on the structure relaxed from parallel spins. With the two compared states relaxed and with the full k-points, the best other state of short period (spins opposed in half of the pairs at 4.48 Å and all at 6.33 Å) lies 70 meV per V higher. An order that turns over less often, as with two layers up and two down, or unevenly, as with one spin in four, lies closer to parallel spins, at +35 meV per V with the full k-points, but isn't counted as the best other state. The list leaves out further states, from +118 up."]}}